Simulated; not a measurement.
{"formula": "Ta4GaC2As", "space_group": "P-6m2", "property": "Bader charges", "method": {"name": "r²SCAN, with Bader's analysis of the density", "program": "our DFT code", "known_error": "In our tests on over 100 crystals, our DFT code's and VASP's mean charges of an element differed by 0.01 e in the median, and by about 0.3 e at most, in perchlorates, where our DFT code's match a calculation with all the electrons."}, "notes": ["Sites are numbered by element in the order of the structure's list, and are given only where an element's atoms differ by 0.05 e or more.", "A Bader charge is not an oxidation state: in a salt it's usually smaller, and in an alloy it also counts how the atoms share the space.", "Our own script averages the atoms' charges, and gives any maximum of the density on a bond between two like atoms of a non-metal or metalloid to those atoms.", "Electrons between the atoms, as in an electride, count as an atom's unless the density has a maximum there.", "The values leave out spin–orbit coupling."], "values": {"mean_charges_e": {"Ta": 1.5, "Ga": -0.76, "C": -2.02, "As": -1.19}, "charges_of_unlike_sites_e": {"Ta1": 1.59, "Ta2": 1.41}, "mean_basin_volumes_Å3": {"Ta": 13.1, "Ga": 19.3, "C": 11.5, "As": 19.2}}, "structure": {"cell": {"a": 3.241, "c": 12.495}, "sites": [["Ta", "2g", 0, 0, 0.3508], ["Ta", "2h", "1/3", "2/3", 0.1656], ["Ga", "1a", 0, 0, 0], ["C", "2i", "2/3", "1/3", 0.2568], ["As", "1d", "1/3", "2/3", 0.5]], "relaxed_in": "r²SCAN", "starting_structure": "a calculated one from the Open Quantum Materials Database"}, "ground_state": {"method": "r²SCAN", "program": "our DFT code", "energy_above_hull_meV_per_atom": 38, "magnetic_order": "none"}, "run_times": {"this_property": ["Our DFT code, r²SCAN single point with Bader charges (8 atoms, 900 k-points): 39 s on 4 vCPUs (AMD EPYC)."]}}